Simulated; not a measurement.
{"material": "amorphous Sb₅₃Ge₁₄Se₃₃", "nominal_atomic_percent": {"Ge": 14.0, "Sb": 53.0, "Se": 33.0}, "how_its_cells_were_made": "A learned potential (a NEP) cooled 6 melts of about 100 atoms (starting temperature 1200 K) at 0.7 K/ps, under 0.3 GPa, and another, PET-MAD, annealed them. VASP, in r²SCAN+rVV10 without spin, then relaxed each glass's atoms and volume at 0 K. The melts were cooled under a load, which was chosen to bring six trial glasses near their measured densities. So fast a quench leaves more disorder than a real glass has, and the composition may really crystallise or unmix.", "cells": 6, "density": {"method": "The volume that VASP's r²SCAN+rVV10 gave after the learned potential's quench.", "known_error": "It was about 4% under the measured density in 32 chalcogenide glasses and films.", "g_per_cm3": 5.54}, "thermal_conductivity": {"method": "Calculated by the harmonic theory of Allen and Feldman, in r²SCAN+rVV10 without spin, by our plane-wave PAW DFT code. That relaxed each cell's atoms again at its volume, to 0.003 eV/Å, and found its force constants by perturbation theory, at 300 eV and Γ. They were interpolated to 4×4×4 wavevectors, with the long-ranged forces of the Born charges. Those forces are left out in cells 1, 3, 4, 5 and 6, and the levels there are smeared by 0.05 eV. A mode's diffusivity sums its couplings to the others by the heat flux, and we gave that sum's delta function a Gaussian's standard deviation of 0.33 to 0.36 meV, which is four spacings of the lower half of the modes. The modes have Bose–Einstein statistics, and the structure is frozen at every temperature. Anharmonicity, the long free paths of sound waves, any electrons' heat and a film's interfaces are left out.", "known_error": "It usually reads low, and it failed its check on changes. For about 35 chalcogenide glasses and films at room temperature, it gave a median of about 0.75 of the measured value, and 0.6 to 1.15 for eight in ten. Most bulk selenides read about 0.7, as did Ge₂Sb₂Te₅, the best-measured film, while one laboratory's films and two Te-rich glasses mostly read high. It followed the changes among bulk Ge–Ga–Se glasses, but among like tellurides it did worse than assuming none. Other temperatures are unchecked, and many such glasses soften or crystallise below 600 K.", "numerical_tests": "In tests on about ten chalcogenide cells, another k-point moved the value at 300 K by up to 4%, and the recommended 500 eV by about 1% at most. Leaving out the Born charges' forces lowered it by 2 to 6%. VASP's force constants, with our own sum, gave 7% more in one cell. Twice the atoms moved GeSe₂'s by −1 ± 3%.", "at_300_k_w_per_m_k": 0.158, "its_standard_error_over_the_cells": 0.003, "by_cell_at_300_k_w_per_m_k": {"1": 0.159, "2": 0.156, "3": 0.157, "4": 0.155, "5": 0.17, "6": 0.151}, "thermal_diffusivity_at_300_k_mm2_per_s": 0.119, "by_temperature_w_per_m_k": {"100 K": 0.147, "150 K": 0.153, "200 K": 0.156, "250 K": 0.157, "300 K": 0.158, "400 K": 0.159, "500 K": 0.159, "600 K": 0.159}, "notes_on_the_results": {"cautions": ["Cell 1: Its response to a field was very uneven, or off by over 10% by the program's estimate, so it was run again without the field."]}}, "minimum_thermal_conductivity": {"method": "Cahill and Pohl's formula, for comparison, with the speeds of sound from Voigt's averages of VASP's r²SCAN+rVV10 elastic constants. For those a learned potential proposed how the ions follow a strain.", "known_error": "It reads high. For about 35 chalcogenides, the value at 300 K was a median 1.3 times the measured one, and 1.1 to 2.1 for eight in ten. Such cells' Young's moduli average about 14% under the measured ones, so the speeds are probably a little low.", "longitudinal_and_transverse_speeds_km_per_s": [2.58, 1.42], "at_300_k_w_per_m_k": 0.31, "at_high_temperature_w_per_m_k": 0.31}, "thermodynamics": {"method": "Our harmonic sums over the same r²SCAN+rVV10 modes of our DFT code, at constant volume.", "known_error": "They weren't checked against measurements. They leave out anharmonicity, expansion, the glass transition and the configurational entropy.", "heat_capacity_j_per_g_k": {"100 K": 0.19, "150 K": 0.218, "200 K": 0.23, "250 K": 0.236, "300 K": 0.239, "400 K": 0.243, "500 K": 0.244, "600 K": 0.245}, "vibrational_entropy_at_300_k_j_per_k_and_mole_of_atoms": 44.6, "zero_point_energy_mev_per_atom": 21.9}, "vibrations": {"method": "Our sums over the same harmonic r²SCAN+rVV10 modes and Allen–Feldman diffusivities of our DFT code, with the cells pooled. A participation ratio is 1 where all atoms share a mode's energy equally.", "known_error": "They weren't checked against measurements. In four cells of various glasses, VASP's wavenumbers agreed within about 5 cm⁻¹ (root mean square). So small a cell describes the lowest band poorly, and overstates a localised mode's participation ratio.", "columns": ["per cent of the modes", "their mean diffusivity in mm²/s", "per cent of the conductivity at 300 K", "their mean participation ratio at Γ", "per cent of the infrared intensity at Γ, by the Born charges of cell 2"], "by_wavenumber_per_cm": {"0 to 20": [2.0, 0.567, 9.8, 0.38, 0.1], "20 to 40": [9.5, 0.305, 25.0, 0.49, 2.6], "40 to 60": [13.7, 0.221, 26.1, 0.51, 5.3], "60 to 80": [13.6, 0.158, 18.5, 0.48, 4.9], "80 to 100": [9.5, 0.104, 8.5, 0.37, 7.1], "100 to 120": [5.9, 0.054, 2.7, 0.22, 5.3], "120 to 140": [6.2, 0.037, 1.9, 0.18, 12.3], "140 to 160": [11.0, 0.035, 3.2, 0.2, 13.1], "160 to 180": [8.3, 0.03, 2.0, 0.16, 17.0], "180 to 200": [6.0, 0.025, 1.2, 0.12, 6.0], "200 to 220": [6.2, 0.015, 0.7, 0.09, 10.1], "220 to 240": [3.1, 0.006, 0.2, 0.05, 5.6], "240 to 260": [2.6, 0.006, 0.1, 0.04, 4.7], "260 to 280": [1.9, 0.004, 0.1, 0.04, 3.9], "280 to 300": [0.6, 0.001, 0.0, 0.03, 0.7], "300 to 320": [0.1, 0.0, 0.0, 0.02, 1.3]}}, "run_times": ["r²SCAN+rVV10 relaxation, perturbation theory with a field and Allen–Feldman sums in our DFT code, 2 runs (98 to 102 atoms): 969 to 1,292 s each on 16 vCPUs (AMD EPYC).", "r²SCAN+rVV10 relaxation, perturbation theory and Allen–Feldman sums in our DFT code, 5 runs (98 to 102 atoms): 866 to 1,152 s each on 16 vCPUs (AMD EPYC)."]}